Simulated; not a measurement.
{"series": "Al(C2H5)(acac)* → Al(acac)* + C2H5* (acac is acetylacetonate, C5H7O2), on the clean faces of conductors", "what_changes": "the face", "about": "These values are gathered from the members' own records, and the series may have further members that aren't given here. A pair of members is compared in the methods that have both. The methods disagree on it if two put it in opposite orders, each by more than any stated margin, and it's otherwise too close to tell if one is within that margin. Signs are counted likewise. A percentage is null where the mean size is within the margin. Agreement between methods doesn't show that they're right.", "quantities": [{"quantity": "the reaction's energy, in eV", "methods_and_checks": ["Plane-wave PAW DFT. rev-vdW-DF2 made the structures and vibrations, from starts that learned potentials proposed, and r²SCAN+rVV10, optB88-vdW and RPBE are single points on those structures. optB88-vdW is close kin to rev-vdW-DF2, so their agreement shows little, and RPBE has no dispersion, so it binds large fragments too weakly. A star marks what is adsorbed. Each fragment is alone in its cell on a clean face, where a film that grows is crowded and rough. Energies are electronic, with no zero-point energy unless they say so. Against 9 binding energies of H, O and small molecules on Ru, Rh and Ir, derived from measurements, the mean absolute error was 0.33 eV (29% of the mean size) in rev-vdW-DF2, 0.49 (43%) in r²SCAN+rVV10, 0.33 (29%) in optB88-vdW and 0.29 (25%) in RPBE. In rev-vdW-DF2, all of them were too strong. RPBE's error is mostly that of NH₃ and two alkanes, which it binds too weakly or not at all. In rev-vdW-DF2, 7 differences between them of over 0.2 eV (0.61 on average) were 25% off, and 100% had the right sign. So rev-vdW-DF2 missed our pass mark (0.2 eV and 25%, with differences under 50% off and 85% right in sign). Trends between faces are barely tested. No measured case had a halogen, a precursor or a large ligand, or was on Mo or a compound. In all 26 whole reactions that were checked against tabulated enthalpies (of metal halides, carbonyls and RuO₄), all four methods put the way from the gaseous precursor to the film too far uphill, by a mean 1.6 to 1.9 eV a molecule (47% to 57% of the mean size). Their spread doesn't show this error, and how it's shared among the steps is unknown."], "members": [{"member": "Al₃Sc(111)", "rev-vdW-DF2": 0.4, "r²SCAN+rVV10": 0.36, "optB88-vdW": 0.51, "RPBE": -0.15}, {"member": "CoAl(110)", "note": "Al(C2H5)(acac)* had the program's warning on its electronic state: unconfirmed nonmagnetic state.", "rev-vdW-DF2": 0.24, "r²SCAN+rVV10": 0.14, "optB88-vdW": 0.3, "RPBE": -0.58}, {"member": "IrAl(110)", "rev-vdW-DF2": 0.17, "r²SCAN+rVV10": 0.19, "optB88-vdW": 0.17, "RPBE": -0.79}, {"member": "NiAl(100)", "rev-vdW-DF2": 0.44, "r²SCAN+rVV10": 0.59, "optB88-vdW": 0.54, "RPBE": 0.49}, {"member": "NiAl(110)", "rev-vdW-DF2": 0.6, "r²SCAN+rVV10": 0.59, "optB88-vdW": 0.64, "RPBE": 0.46}, {"member": "Ni₂Al₃(10-11)", "rev-vdW-DF2": 0.28, "r²SCAN+rVV10": 0.42, "optB88-vdW": 0.27, "RPBE": 0.46}, {"member": "RhAl(110)", "rev-vdW-DF2": 0.31, "r²SCAN+rVV10": 0.38, "optB88-vdW": 0.3, "RPBE": -0.64}, {"member": "RuAl(100)", "rev-vdW-DF2": 0.7, "r²SCAN+rVV10": 1.14, "optB88-vdW": 0.66, "RPBE": 0.71}, {"member": "RuAl(110)", "rev-vdW-DF2": 0.26, "r²SCAN+rVV10": 0.23, "optB88-vdW": 0.29, "RPBE": -0.58}, {"member": "η₂-CuAl(001)", "rev-vdW-DF2": 0.47, "r²SCAN+rVV10": 0.7, "optB88-vdW": 0.47, "RPBE": 0.63}, {"member": "θ-CuAl₂(001)", "note": "Al(acac)* moves an atom of the slab by 0.81 Å, so it doesn't simply lie on the face as that was cut.", "rev-vdW-DF2": 0.72, "r²SCAN+rVV10": 0.87, "optB88-vdW": 0.67, "RPBE": 0.88}, {"member": "θ-CuAl₂(101)", "rev-vdW-DF2": 0.69, "r²SCAN+rVV10": 0.52, "optB88-vdW": 0.83, "RPBE": 0.56}], "agreement": {"margin": 0.05, "all methods but RPBE": {"on_each_member's_sign": {"agree": 12, "disagree": 0}, "on_each_pair's_order": {"agree": 43, "disagree": 8, "too_close_to_tell": 15}}, "all methods": {"on_each_member's_sign": {"agree": 7, "disagree": 5}, "on_each_pair's_order": {"agree": 41, "disagree": 11, "too_close_to_tell": 14}}, "r²SCAN+rVV10 against rev-vdW-DF2": {"on_each_member's_sign": {"agree": 12, "disagree": 0}, "on_each_pair's_order": {"agree": 47, "disagree": 5, "too_close_to_tell": 14}, "mean_difference": 0.0708, "mean_absolute_difference_as_percent_of_the_mean_size": 29.4, "mean_absolute_difference_in_changes_between_members_as_percent_of_their_mean_size": 81.0}, "optB88-vdW against rev-vdW-DF2": {"on_each_member's_sign": {"agree": 12, "disagree": 0}, "on_each_pair's_order": {"agree": 52, "disagree": 0, "too_close_to_tell": 14}, "mean_difference": 0.0308, "mean_absolute_difference_as_percent_of_the_mean_size": 11.2, "mean_absolute_difference_in_changes_between_members_as_percent_of_their_mean_size": 30.7}, "RPBE against rev-vdW-DF2": {"on_each_member's_sign": {"agree": 7, "disagree": 5}, "on_each_pair's_order": {"agree": 49, "disagree": 4, "too_close_to_tell": 13}, "mean_difference": -0.319, "mean_absolute_difference_as_percent_of_the_mean_size": 93.8, "mean_absolute_difference_in_changes_between_members_as_percent_of_their_mean_size": 232.2}}}, {"quantity": "the barrier, as the rise from the reactants to the highest of them, the top and the products, in eV", "methods_and_checks": ["Plane-wave PAW DFT. rev-vdW-DF2 made the structures and vibrations, from starts that learned potentials proposed, and r²SCAN+rVV10, optB88-vdW and RPBE are single points on those structures. optB88-vdW is close kin to rev-vdW-DF2, so their agreement shows little, and RPBE has no dispersion, so it binds large fragments too weakly. A star marks what is adsorbed. Each fragment is alone in its cell on a clean face, where a film that grows is crowded and rough. Energies are electronic, with no zero-point energy unless they say so. Against 15 barriers of small molecules on Ru, Rh, Ir and NiAl, derived from measurements (three are those of functionals that match molecular beams, one of them RPBE), the mean absolute error was 0.41 eV (46% of the mean size) in rev-vdW-DF2, 0.50 (55%) in r²SCAN+rVV10, 0.35 (39%) in optB88-vdW and 0.16 (18%) in RPBE. On average rev-vdW-DF2 put the 7 from the gas 0.56 eV (77%) too low, the 5 splittings on the surface 0.29 eV (31%) too low and the 3 recombinations 0.28 eV (22%) too high. In rev-vdW-DF2, 29 differences between them of over 0.2 eV (0.87 on average) were 58% off, and 86% had the right sign. So rev-vdW-DF2 missed our pass mark (0.2 eV and 25%, with differences under 50% off and 85% right in sign). RPBE met it. Trends between faces are barely tested. No measured case had a halogen, a precursor or a large ligand, or was on Mo or a silicide. In all 26 whole reactions that were checked against tabulated enthalpies (of metal halides, carbonyls and RuO₄), all four methods put the way from the gaseous precursor to the film too far uphill, by a mean 1.6 to 1.9 eV a molecule (47% to 57% of the mean size). Their spread doesn't show this error, and how it's shared among the steps is unknown."], "members": [{"member": "Al₃Sc(111)", "rev-vdW-DF2": 0.99, "r²SCAN+rVV10": 0.99, "optB88-vdW": 1.06, "RPBE": 0.55}, {"member": "CoAl(110)", "note": "Al(C2H5)(acac)* had the program's warning on its electronic state: unconfirmed nonmagnetic state.", "r²SCAN+rVV10": 0.7, "optB88-vdW": 0.83, "RPBE": 0.04}, {"member": "IrAl(110)", "rev-vdW-DF2": 0.84, "r²SCAN+rVV10": 0.83, "optB88-vdW": 0.84, "RPBE": 0.0}, {"member": "NiAl(100)", "note": "On the lowest proposed path DFT found no saddle, and its start relaxed straight to the products. ", "r²SCAN+rVV10": 1.22, "optB88-vdW": 1.15, "RPBE": 1.3}, {"member": "NiAl(110)", "rev-vdW-DF2": 0.83, "r²SCAN+rVV10": 0.82, "optB88-vdW": 0.86, "RPBE": 0.69}, {"member": "Ni₂Al₃(10-11)", "note": "On a rigid slab the saddle has no imaginary mode, so its lowest one is left out of the rates.", "r²SCAN+rVV10": 0.71, "optB88-vdW": 0.87, "RPBE": 1.01}, {"member": "RhAl(110)", "r²SCAN+rVV10": 0.91, "optB88-vdW": 0.83, "RPBE": 0.0}, {"member": "RuAl(100)", "r²SCAN+rVV10": 1.84, "optB88-vdW": 1.51, "RPBE": 1.75}, {"member": "RuAl(110)", "rev-vdW-DF2": 0.5, "r²SCAN+rVV10": 0.57, "optB88-vdW": 0.4, "RPBE": 0.0}, {"member": "η₂-CuAl(001)", "rev-vdW-DF2": 1.69, "r²SCAN+rVV10": 1.78, "optB88-vdW": 1.76, "RPBE": 1.3}, {"member": "θ-CuAl₂(001)", "note": "Al(acac)* moves an atom of the slab by 0.81 Å, so it doesn't simply lie on the face as that was cut.", "rev-vdW-DF2": 1.18, "r²SCAN+rVV10": 1.32, "optB88-vdW": 1.19, "RPBE": 1.13}, {"member": "θ-CuAl₂(101)", "rev-vdW-DF2": 0.91, "r²SCAN+rVV10": 0.79, "optB88-vdW": 0.97, "RPBE": 0.9}]}]}